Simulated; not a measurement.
{"formula": "TlSc2IO8", "space_group": "Cmmm", "property": "spin–orbit splittings at the band edges", "method": {"name": "r²SCAN with spin–orbit coupling", "program": "dft", "known_error": "In our tests on 11 semiconductors with no atom heavier than tellurium, r²SCAN's split-off energies were typically 5% under the measured ones (in Carrier and Wei, arXiv:cond-mat/0403409), while its gaps are usually too narrow, and its spin splittings have had only one test against measurement (Sakano et al., arXiv:1205.3005)."}, "notes": ["The bands, and so the gap, were made self-consistent with spin–orbit coupling, with no atom moved.", "The crystal has an inversion, which with time reversal keeps every level twofold, so no band's spins are split.", "The remaining notes are on the crystal's structure and ground state.", "The gap in r²SCAN is typically 20 to 30% too narrow, by our tests."], "values": {"r²SCAN_gap_without_the_coupling_eV": 1.94, "r²SCAN_gap_with_the_coupling_eV": 1.95, "valence_top_at": "Γ", "conduction_bottom_at": "Γ", "valence_spin_splitting_meV": 0, "valence_spin_splitting_coefficient_α_eV_Å": 0, "conduction_spin_splitting_meV": 0, "conduction_spin_splitting_coefficient_α_eV_Å": 0}, "structure": {"cell": {"a": 6.596, "b": 6.78, "c": 6.654}, "sites": [["Tl", "2a", 0, 0, 0], ["Sc", "4l", 0, 0.5, 0.2486], ["I", "2d", 0, 0, 0.5], ["O", "4g", 0.3137, 0, 0], ["O", "4h", 0.2849, 0, 0.5], ["O", "8n", 0, 0.1916, 0.2958]], "relaxed_in": "r²SCAN", "starting_structure": "a calculated one from the Alexandria database"}, "ground_state": {"method": "r²SCAN", "program": "dft", "energy_above_hull_meV_per_atom": 0, "magnetic_order": "none"}, "notes_on_the_results": {"notes": ["Without the coupling, neither edge is a threefold level that lies clear of the other bands, so no split-off energy is given."]}, "run_times": {"this_property": ["r²SCAN+SOC single point with band energies (12 atoms, 72 k-points, with a search for the band edges over many further k-points): 12 s on 16 vCPUs (Intel Xeon)."]}}